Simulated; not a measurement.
{"material": "amorphous Ge₂₅Sb₁₇Se₄₄Te₁₄", "nominal_atomic_percent": {"Ge": 25.0, "Sb": 17.0, "Se": 44.0, "Te": 14.0}, "how_its_cells_were_made": "A learned potential (a NEP) cooled 6 melts of about 100 atoms (starting temperature 1200 K) at 0.7 K/ps, under 0.3 GPa, and another, PET-MAD, annealed them. VASP, in r²SCAN+rVV10 without spin, then relaxed each glass's atoms and volume at 0 K. The melts were cooled under a load, which was chosen to bring six trial glasses near their measured densities. So fast a quench leaves more disorder than a real glass has, and the composition may really crystallise or unmix.", "cell": "Number 5 of 6. One cell's values scatter about the glass's.", "atoms_in_the_cell": {"Ge": 24, "Sb": 16, "Se": 43, "Te": 14}, "structure": {"method": "A learned potential's quench, last relaxed in r²SCAN+rVV10 by our DFT code.", "cubic_cell_side_angstrom": 14.392, "positions_angstrom": {"Ge": [[6.47, 13.16, 13.89], [1.22, 9.22, 8.06], [0.77, 1.68, 7.75], [10.97, 11.98, 11.64], [2.36, 9.51, 4.76], [5.81, 10.23, 4.05], [7.66, 9.87, 0.98], [1.74, 0.7, 11.07], [3.13, 14.31, 14.39], [8.06, 6.46, 2.05], [4.31, 1.36, 6.24], [11.51, 11.65, 14.19], [10.0, 3.25, 1.58], [2.75, 3.39, 3.71], [10.84, 4.09, 4.02], [12.88, 14.23, 4.6], [12.67, 0.65, 10.35], [3.46, 5.02, 11.42], [11.66, 3.93, 12.0], [0.12, 10.56, 5.01], [0.55, 1.98, 4.35], [12.52, 7.36, 4.68], [4.35, 6.83, 3.48], [9.82, 0.19, 4.53]], "Sb": [[14.31, 6.01, 2.2], [5.3, 8.14, 12.61], [0.93, 2.84, 0.33], [2.4, 13.03, 9.52], [0.55, 5.71, 9.26], [7.25, 13.76, 4.11], [8.97, 8.67, 10.48], [7.99, 2.46, 13.28], [14.35, 7.25, 11.69], [8.91, 7.15, 5.8], [4.86, 11.48, 12.5], [7.1, 2.86, 6.93], [9.94, 4.07, 8.73], [0.4, 11.54, 11.39], [8.35, 11.41, 8.05], [6.12, 8.26, 9.75]], "Se": [[14.01, 0.43, 12.29], [12.27, 9.66, 5.08], [13.64, 3.41, 2.38], [3.24, 1.61, 12.71], [13.26, 5.09, 13.19], [14.33, 3.37, 6.37], [1.47, 0.58, 1.56], [7.81, 8.51, 13.43], [7.9, 1.98, 1.43], [2.68, 12.06, 13.77], [3.46, 5.3, 5.03], [10.52, 14.22, 10.63], [2.66, 8.34, 2.69], [4.62, 3.01, 7.87], [5.79, 8.0, 4.98], [1.77, 2.65, 9.68], [11.85, 6.87, 2.46], [3.84, 11.45, 4.65], [0.28, 6.45, 4.77], [11.29, 0.28, 2.67], [4.75, 13.14, 10.55], [9.92, 5.25, 11.06], [5.44, 10.1, 1.66], [8.41, 5.09, 4.02], [5.2, 14.36, 1.11], [2.15, 0.35, 6.22], [3.09, 6.22, 9.26], [10.01, 2.31, 5.65], [8.92, 8.64, 2.59], [11.25, 6.1, 6.3], [8.63, 11.25, 10.96], [0.54, 11.33, 7.22], [5.86, 5.72, 11.84], [9.77, 9.22, 7.99], [12.48, 3.0, 9.92], [3.02, 8.4, 6.76], [2.81, 4.25, 1.46], [7.39, 0.17, 12.21], [13.75, 14.23, 8.4], [6.02, 10.37, 8.16], [10.95, 12.98, 5.85], [8.19, 2.24, 9.22], [13.81, 7.72, 7.98]], "Te": [[13.75, 10.02, 14.0], [11.21, 9.05, 13.68], [8.6, 12.31, 0.84], [0.13, 12.45, 3.33], [6.37, 14.18, 6.8], [7.61, 5.73, 7.88], [2.2, 6.72, 13.24], [8.24, 11.21, 4.82], [5.01, 2.02, 3.85], [9.37, 5.43, 0.13], [2.0, 9.32, 10.56], [10.84, 1.98, 13.63], [12.5, 10.81, 9.88], [5.61, 5.95, 1.39]]}}, "density": {"method": "The volume that VASP's r²SCAN+rVV10 gave after the learned potential's quench.", "known_error": "It was about 4% under the measured density in 32 chalcogenide glasses and films.", "g_per_cm3": 4.94}, "thermal_conductivity": {"method": "Calculated by the harmonic theory of Allen and Feldman, in r²SCAN+rVV10 without spin, by our plane-wave PAW DFT code. That relaxed the cell's atoms again at its volume, to 0.003 eV/Å, and found its force constants by perturbation theory, at 300 eV and Γ. They were interpolated to 4×4×4 wavevectors, with the long-ranged forces of the Born charges. A mode's diffusivity sums its couplings to the others by the heat flux, and we gave that sum's delta function a Gaussian's standard deviation of 0.37 meV, which is four spacings of the lower half of the modes. The modes have Bose–Einstein statistics, and the structure is frozen at every temperature. Anharmonicity, the long free paths of sound waves, any electrons' heat and a film's interfaces are left out.", "known_error": "It usually reads low, and it failed its check on changes. For about 35 chalcogenide glasses and films at room temperature, it gave a median of about 0.75 of the measured value, and 0.6 to 1.15 for eight in ten. Most bulk selenides read about 0.7, as did Ge₂Sb₂Te₅, the best-measured film, while one laboratory's films and two Te-rich glasses mostly read high. It followed the changes among bulk Ge–Ga–Se glasses, but among like tellurides it did worse than assuming none. Other temperatures are unchecked, and many such glasses soften or crystallise below 600 K.", "at_300_k_w_per_m_k": 0.146, "along_x_y_and_z_at_300_k_w_per_m_k": [0.157, 0.145, 0.138], "by_temperature_w_per_m_k": {"100 K": 0.134, "150 K": 0.141, "200 K": 0.144, "250 K": 0.146, "300 K": 0.146, "400 K": 0.147, "500 K": 0.148, "600 K": 0.148}}, "dielectric_response": {"method": "Perturbation theory in r²SCAN+rVV10 by our DFT code, on one shifted k-point, with the ions' part from the harmonic modes at Γ. One soft mode can dominate that part in a cell.", "known_error": "These weren't checked against measurements, and defect levels in a quenched cell's gap can inflate them. In 99 chalcogenide cells the electronic constant was a median 6% above that of a method in VASP, and the static one 9%. In this cell, the program warned that the k-points may be too few for this response.", "electronic_dielectric_constant": 10.8, "static_dielectric_constant": 19.3, "mean_born_charges_e": {"Ge": 2.37, "Sb": 2.46, "Se": -1.82, "Te": -1.27}}, "run_times": ["r²SCAN+rVV10 relaxation, perturbation theory with a field and Allen–Feldman sums in our DFT code (97 atoms): 1,098 s on 16 vCPUs (AMD EPYC)."]}